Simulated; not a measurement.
{"formula": "Cu3Au3Ga", "space_group": "P6_3/m", "property": "Bader charges", "method": {"name": "r²SCAN, with Bader's analysis of the density", "program": "our DFT code", "known_error": "In our tests on over 100 crystals, our DFT code's and VASP's mean charges of an element differed by 0.01 e in the median, and by about 0.3 e at most, in perchlorates, where our DFT code's match a calculation with all the electrons."}, "notes": ["A Bader charge is not an oxidation state: in a salt it's usually smaller, and in an alloy it also counts how the atoms share the space.", "Our own script averages the atoms' charges, and gives any maximum of the density on a bond between two like atoms of a non-metal or metalloid to those atoms.", "Electrons between the atoms, as in an electride, count as an atom's unless the density has a maximum there.", "The values leave out spin–orbit coupling."], "values": {"mean_charges_e": {"Cu": 0.2, "Au": -0.37, "Ga": 0.51}, "mean_basin_volumes_Å3": {"Cu": 11.8, "Au": 18.3, "Ga": 12.9}}, "structure": {"cell": {"a": 7.249, "c": 4.528}, "sites": [["Cu", "6h", 0.4871, 0.112, 0.25], ["Au", "6h", 0.0589, 0.7949, 0.25], ["Ga", "2c", "1/3", "2/3", 0.25]], "relaxed_in": "r²SCAN", "starting_structure": "a calculated one from the Alexandria database"}, "ground_state": {"method": "r²SCAN", "program": "our DFT code", "energy_above_hull_meV_per_atom": 31, "magnetic_order": "none"}, "run_times": {"this_property": ["Our DFT code, r²SCAN single point with Bader charges (14 atoms, 539 k-points): 14 s on 16 vCPUs (Intel Xeon)."]}}